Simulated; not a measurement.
{"material": "amorphous Sr₀.₉Hf₀.₁O₁.₁ on Si", "family": "amorphous insulators on silicon, germanium and other cubic channels", "design": {"channel": "Si", "host": "Sr", "guest": "Hf", "share": 0.1, "nitrogen": 0}, "what": "one periodic stack of amorphous Sr₀.₉Hf₀.₁O₁.₁ and Si(001), with two interfaces", "formula": "Hf5Sr47O73Si88", "method": "A stack is periodic, with two abrupt interfaces on Si(001), and has no native oxide, interlayer, hydrogen or fixed charge. The insulator has just enough extra anions to take the electrons of the faces' cut bonds. The insulator was melted and quenched between the faces by the learned potential PET-MAD, with every mass set to 25 u, under restraints that keep the channel whole, its back bonds free of anions, the anions apart and the film unpolarised. Then r²SCAN relaxed it for up to about eight steps at one k-point, with the channel's inner planes held, and lined up the two sides by the potentials at their atoms. The insulator's edges are medians over 6 cells of the glass alone, which PET-MAD quenched and r²SCAN relaxed. They are from PBE0 with 1/ε∞ of exact exchange, in one snapshot of PET-MAD's zero-point and 300 K vibrations. The channel's edges are HSE06's at r²SCAN's lattice, with the valence edge raised as spin–orbit coupling raises r²SCAN's. The code is our DFT code, but for the channel's lattice and spin–orbit shift and the glass's ε∞, which are VASP's.", "check_against_measurements": {"summary": "This method failed its check, against internal photoemission from one group on 12 channels and photoemission from seven groups on silicon. Between channels, a change in the insulator's conduction edge over the channel's valence edge was 0.68 eV off (root mean square), where 0.5 was allowed and predicting no change gives 0.70. A change of insulator was 0.69 eV off for electrons, against 0.64, and 0.87 for holes, against 0.92. Without silica, both were about twice as far off as predicting no change. Against internal photoemission, the conduction edges of insulators other than silica lay 0.5 eV too low on silicon, on average, and 0.5 eV too high on germanium. Barriers for holes were 0.7 eV too high on average, and Al₂O₃'s and HfO₂'s on silicon 0.9 to 2.3 eV too high. Nine of the alloy channels weren't compared, SiGe among them. The channel's gap, which the barrier for electrons subtracts, is unchecked, as are the density, the permittivity and the bonds.", "properties": {}}, "caveats": ["The potential feels no long-range field, and it sets where the ions near the interface end up, and so the interface's dipole. Melting eight pairs again in r²SCAN moved their mean barriers by up to 0.7 eV, and the standard errors leave that out.", "A stack has a gap if r²SCAN gives it over 0.3 eV at its one k-point. The others are averaged in, and the mean is unsound if they are the majority.", "By our own rule, a cell is partly crystallised if its cations' strongest Bragg peak is over half a perfect crystal's. Glassy ones have 0.15 to 0.4 of it, and some lie between.", "The hybrid's gaps of these glasses can miss those of real films by about 2 eV either way. Silica's is 9.9 eV against a measured 8.9 (Afanas'ev and Stesmans, 2000)."], "this_stack": {"electron_barrier_ev": 0.943, "hole_barrier_ev": 2.288, "r2scan_gap_at_one_k_point_ev": 1.129}, "mean_of_all_stacks": {"electron_barrier_ev": 0.832, "hole_barrier_ev": 2.399, "percent_with_a_gap": 80.0}, "partly_crystallised": false, "strongest_bragg_peak_of_the_cations": 0.252, "mean_atom_of_the_channel_faces": {"bonds_to_insulator_anions": 2.0, "bonds_to_insulator_cations": 0.0, "bonds_along_the_face": 0.0, "share_with_under_four_bonds": 0.0}, "largest_force_left_ev_angstrom": 0.316, "quench_ps": 13.8, "structure_from_learned_potential": {"lattice_angstrom": [[10.88, 0.0, 0.0], [0.0, 10.88, 0.0], [0.0, 0.0, 35.077]], "sites_fractional": [["Si", 0.0083, 0.0084, 0.3834], ["Si", 0.2134, 0.2235, 0.3937], ["Si", 0.0264, 0.5267, 0.3906], ["Si", 0.2309, 0.7421, 0.3877], ["Si", 0.5218, 0.0344, 0.3906], ["Si", 0.7378, 0.2421, 0.3904], ["Si", 0.5195, 0.5245, 0.3901], ["Si", 0.735, 0.7451, 0.3889], ["Si", 0.124, 0.3749, 0.3526], ["Si", 0.3697, 0.1318, 0.3532], ["Si", 0.1267, 0.8764, 0.3465], ["Si", 0.3745, 0.6282, 0.3507], ["Si", 0.6244, 0.3784, 0.3514], ["Si", 0.8728, 0.1322, 0.3491], ["Si", 0.6238, 0.8855, 0.3506], ["Si", 0.8794, 0.6308, 0.3515], ["Si", 0.0008, 0.2545, 0.3109], ["Si", 0.2555, 0.0035, 0.3107], ["Si", 0.9997, 0.7505, 0.3098], ["Si", 0.2512, 0.4981, 0.312], ["Si", 0.4977, 0.2526, 0.3122], ["Si", 0.7515, 0.0031, 0.3105], ["Si", 0.5005, 0.7537, 0.3113], ["Si", 0.7527, 0.5022, 0.3119], ["Si", 0.125, 0.125, 0.2714], ["Si", 0.375, 0.375, 0.2714], ["Si", 0.125, 0.625, 0.2714], ["Si", 0.375, 0.875, 0.2714], ["Si", 0.625, 0.125, 0.2714], ["Si", 0.875, 0.375, 0.2714], ["Si", 0.625, 0.625, 0.2714], ["Si", 0.875, 0.875, 0.2714], ["Si", 0.0, 0.0, 0.2326], ["Si", 0.25, 0.25, 0.2326], ["Si", 0.0, 0.5, 0.2326], ["Si", 0.25, 0.75, 0.2326], ["Si", 0.5, 0.0, 0.2326], ["Si", 0.75, 0.25, 0.2326], ["Si", 0.5, 0.5, 0.2326], ["Si", 0.75, 0.75, 0.2326], ["Si", 0.125, 0.375, 0.1939], ["Si", 0.375, 0.125, 0.1939], ["Si", 0.125, 0.875, 0.1939], ["Si", 0.375, 0.625, 0.1939], ["Si", 0.625, 0.375, 0.1939], ["Si", 0.875, 0.125, 0.1939], ["Si", 0.625, 0.875, 0.1939], ["Si", 0.875, 0.625, 0.1939], ["Si", 0.0, 0.25, 0.1551], ["Si", 0.25, 0.0, 0.1551], ["Si", 0.0, 0.75, 0.1551], ["Si", 0.25, 0.5, 0.1551], ["Si", 0.5, 0.25, 0.1551], ["Si", 0.75, 0.0, 0.1551], ["Si", 0.5, 0.75, 0.1551], ["Si", 0.75, 0.5, 0.1551], ["Si", 0.125, 0.125, 0.1163], ["Si", 0.375, 0.375, 0.1163], ["Si", 0.125, 0.625, 0.1163], ["Si", 0.375, 0.875, 0.1163], ["Si", 0.625, 0.125, 0.1163], ["Si", 0.875, 0.375, 0.1163], ["Si", 0.625, 0.625, 0.1163], ["Si", 0.875, 0.875, 0.1163], ["Si", 0.0028, 0.0, 0.0778], ["Si", 0.2476, 0.2496, 0.0757], ["Si", 0.9999, 0.5031, 0.0761], ["Si", 0.2472, 0.7506, 0.0768], ["Si", 0.4942, 0.0056, 0.0764], ["Si", 0.7493, 0.2502, 0.0788], ["Si", 0.4994, 0.5026, 0.0777], ["Si", 0.7429, 0.7553, 0.0769], ["Si", 0.124, 0.3761, 0.036], ["Si", 0.3696, 0.1252, 0.0343], ["Si", 0.1202, 0.8737, 0.0368], ["Si", 0.3771, 0.6296, 0.0381], ["Si", 0.6224, 0.3718, 0.0405], ["Si", 0.8821, 0.1326, 0.0414], ["Si", 0.6194, 0.8851, 0.0372], ["Si", 0.8685, 0.6307, 0.0386], ["Si", 0.9772, 0.2713, 0.9978], ["Si", 0.2584, 0.981, 0.9956], ["Si", 0.9595, 0.7781, 0.9987], ["Si", 0.2724, 0.4816, 0.0001], ["Si", 0.4851, 0.2697, 0.9981], ["Si", 0.7653, 0.0045, 0.0035], ["Si", 0.4812, 0.7756, 0.9976], ["Si", 0.7618, 0.4834, 0.0033], ["O", 0.0991, 0.7157, 0.6854], ["Sr", 0.9916, 0.6385, 0.76], ["Sr", 0.1445, 0.9105, 0.7259], ["O", 0.8976, 0.7178, 0.4956], ["Hf", 0.1603, 0.5848, 0.8613], ["O", 0.4011, 0.7214, 0.6037], ["O", 0.2292, 0.1924, 0.6207], ["Sr", 0.446, 0.7207, 0.8596], ["O", 0.0902, 0.8876, 0.4906], ["O", 0.2959, 0.0484, 0.525], ["O", 0.7705, 0.4529, 0.5959], ["O", 0.375, 0.8931, 0.6939], ["O", 0.5306, 0.748, 0.5069], ["Sr", 0.1246, 0.2883, 0.8973], ["Sr", 0.9976, 0.7925, 0.6251], ["Sr", 0.9214, 0.1276, 0.6546], ["Sr", 0.0625, 0.3207, 0.5963], ["O", 0.3175, 0.499, 0.8701], ["Sr", 0.4875, 0.508, 0.9356], ["Sr", 0.7356, 0.7113, 0.9209], ["O", 0.9217, 0.8501, 0.7541], ["Sr", 0.9405, 0.9958, 0.9274], ["O", 0.2775, 0.7977, 0.4279], ["O", 0.2454, 0.5325, 0.9579], ["O", 0.6997, 0.5484, 0.512], ["O", 0.6257, 0.1639, 0.532], ["O", 0.0203, 0.4764, 0.876], ["Sr", 0.2938, 0.497, 0.7687], ["O", 0.943, 0.9318, 0.4171], ["O", 0.9917, 0.3792, 0.5292], ["Hf", 0.4389, 0.8365, 0.748], ["Hf", 0.0758, 0.5286, 0.6726], ["Sr", 0.4401, 0.3528, 0.6423], ["O", 0.7054, 0.5126, 0.9616], ["Sr", 0.4618, 0.519, 0.5068], ["O", 0.7467, 0.7529, 0.5704], ["O", 0.6325, 0.1349, 0.4004], ["O", 0.2532, 0.4779, 0.6561], ["O", 0.9838, 0.4862, 0.4329], ["Sr", 0.71, 0.0002, 0.5744], ["Sr", 0.2332, 0.9838, 0.8833], ["Sr", 0.94, 0.3347, 0.735], ["O", 0.1501, 0.606, 0.8071], ["O", 0.822, 0.9359, 0.6611], ["O", 0.5377, 0.2483, 0.9556], ["Sr", 0.3419, 0.8268, 0.544], ["Sr", 0.0816, 0.039, 0.5473], ["Hf", 0.7152, 0.739, 0.5157], ["Sr", 0.1174, 0.1492, 0.805], ["O", 0.9943, 0.2239, 0.9543], ["O", 0.8583, 0.8893, 0.991], ["O", 0.7882, 0.5985, 0.7871], ["Sr", 0.7851, 0.2994, 0.5488], ["O", 0.6186, 0.8314, 0.7297], ["O", 0.745, 0.7719, 0.4344], ["O", 0.5006, 0.4064, 0.7818], ["Sr", 0.8213, 0.45, 0.8364], ["Sr", 0.6785, 0.1001, 0.4721], ["O", 0.9257, 0.0858, 0.4873], ["O", 0.1952, 0.9972, 0.954], ["Sr", 0.8024, 0.7626, 0.6988], ["O", 0.0342, 0.0981, 0.8705], ["O", 0.3944, 0.6644, 0.7403], ["O", 0.5723, 0.5278, 0.6704], ["O", 0.5264, 0.7229, 0.9569], ["Sr", 0.4593, 0.0299, 0.8184], ["O", 0.2978, 0.1886, 0.8467], ["Sr", 0.6027, 0.568, 0.7449], ["Sr", 0.2588, 0.0163, 0.459], ["Sr", 0.7667, 0.5206, 0.4478], ["Sr", 0.8389, 0.0486, 0.7413], ["O", 0.1108, 0.1074, 0.4014], ["O", 0.9027, 0.1455, 0.5878], ["O", 0.8695, 0.379, 0.9936], ["O", 0.76, 0.2212, 0.7025], ["O", 0.9905, 0.7449, 0.9549], ["O", 0.1297, 0.6349, 0.4005], ["Sr", 0.0126, 0.2835, 0.4664], ["Sr", 0.5778, 0.2373, 0.7451], ["O", 0.6308, 0.631, 0.3913], ["Sr", 0.7727, 0.4177, 0.6604], ["O", 0.6715, 0.2462, 0.8746], ["O", 0.3079, 0.9513, 0.7728], ["O", 0.8953, 0.5535, 0.6993], ["O", 0.5196, 0.0519, 0.6099], ["Sr", 0.7279, 0.8179, 0.7985], ["O", 0.7516, 0.9187, 0.5038], ["O", 0.4404, 0.205, 0.6946], ["O", 0.271, 0.6294, 0.5196], ["O", 0.1469, 0.8899, 0.5923], ["O", 0.9201, 0.2663, 0.801], ["O", 0.7846, 0.2898, 0.4318], ["O", 0.743, 0.0747, 0.9636], ["O", 0.4401, 0.9327, 0.8788], ["Sr", 0.4285, 0.1876, 0.5589], ["O", 0.3828, 0.3806, 0.9915], ["O", 0.202, 0.7498, 0.8828], ["O", 0.4816, 0.9904, 0.433], ["O", 0.368, 0.8745, 0.9871], ["O", 0.7654, 0.9211, 0.8886], ["O", 0.5107, 0.8078, 0.8018], ["Sr", 0.5742, 0.024, 0.6741], ["Sr", 0.8089, 0.1162, 0.8409], ["Sr", 0.118, 0.6664, 0.4747], ["Sr", 0.9091, 0.5678, 0.5565], ["Sr", 0.2081, 0.743, 0.9495], ["Sr", 0.2115, 0.2535, 0.6887], ["O", 0.4395, 0.4262, 0.5734], ["Sr", 0.5867, 0.0407, 0.9139], ["Sr", 0.3121, 0.9835, 0.6278], ["O", 0.6116, 0.5759, 0.8812], ["Sr", 0.5947, 0.5947, 0.5963], ["Sr", 0.2597, 0.5633, 0.5849], ["O", 0.1267, 0.4537, 0.7274], ["O", 0.2381, 0.2551, 0.4377], ["O", 0.0567, 0.1223, 0.7254], ["Hf", 0.9188, 0.9065, 0.4737], ["Sr", 0.7509, 0.2929, 0.9366], ["O", 0.0044, 0.347, 0.6629], ["Sr", 0.3712, 0.6726, 0.67], ["Sr", 0.4774, 0.3541, 0.8476], ["O", 0.0433, 0.572, 0.6147], ["O", 0.6674, 0.0637, 0.7879], ["Sr", 0.4981, 0.7681, 0.4404], ["O", 0.4953, 0.5123, 0.4354]]}, "structure_after_r2scan": {"lattice_angstrom": [[10.88, 0.0, 0.0], [0.0, 10.88, 0.0], [0.0, 0.0, 35.077]], "sites_fractional": [["Si", 0.013, 0.0029, 0.3816], ["Si", 0.2147, 0.2209, 0.3934], ["Si", 0.025, 0.5211, 0.389], ["Si", 0.2317, 0.735, 0.3874], ["Si", 0.5192, 0.0293, 0.389], ["Si", 0.7362, 0.2364, 0.3896], ["Si", 0.5265, 0.5213, 0.3895], ["Si", 0.7369, 0.7461, 0.3866], ["Si", 0.1246, 0.3714, 0.3518], ["Si", 0.3697, 0.131, 0.3525], ["Si", 0.132, 0.8722, 0.3455], ["Si", 0.3776, 0.624, 0.3509], ["Si", 0.6272, 0.376, 0.3507], ["Si", 0.8734, 0.1275, 0.3491], ["Si", 0.6219, 0.8826, 0.349], ["Si", 0.8803, 0.6298, 0.3507], ["Si", 0.9996, 0.2519, 0.3106], ["Si", 0.2561, 0.0031, 0.3099], ["Si", 0.0008, 0.7499, 0.3093], ["Si", 0.2512, 0.4972, 0.3117], ["Si", 0.4983, 0.2518, 0.3116], ["Si", 0.7508, 0.002, 0.3099], ["Si", 0.4989, 0.751, 0.3107], ["Si", 0.7527, 0.5022, 0.3114], ["Si", 0.125, 0.125, 0.2714], ["Si", 0.375, 0.375, 0.2714], ["Si", 0.125, 0.625, 0.2714], ["Si", 0.375, 0.875, 0.2714], ["Si", 0.625, 0.125, 0.2714], ["Si", 0.875, 0.375, 0.2714], ["Si", 0.625, 0.625, 0.2714], ["Si", 0.875, 0.875, 0.2714], ["Si", 0.0, 0.0, 0.2326], ["Si", 0.25, 0.25, 0.2326], ["Si", 0.0, 0.5, 0.2326], ["Si", 0.25, 0.75, 0.2326], ["Si", 0.5, 0.0, 0.2326], ["Si", 0.75, 0.25, 0.2326], ["Si", 0.5, 0.5, 0.2326], ["Si", 0.75, 0.75, 0.2326], ["Si", 0.125, 0.375, 0.1939], ["Si", 0.375, 0.125, 0.1939], ["Si", 0.125, 0.875, 0.1939], ["Si", 0.375, 0.625, 0.1939], ["Si", 0.625, 0.375, 0.1939], ["Si", 0.875, 0.125, 0.1939], ["Si", 0.625, 0.875, 0.1939], ["Si", 0.875, 0.625, 0.1939], ["Si", 0.0, 0.25, 0.1551], ["Si", 0.25, 0.0, 0.1551], ["Si", 0.0, 0.75, 0.1551], ["Si", 0.25, 0.5, 0.1551], ["Si", 0.5, 0.25, 0.1551], ["Si", 0.75, 0.0, 0.1551], ["Si", 0.5, 0.75, 0.1551], ["Si", 0.75, 0.5, 0.1551], ["Si", 0.125, 0.125, 0.1163], ["Si", 0.375, 0.375, 0.1163], ["Si", 0.125, 0.625, 0.1163], ["Si", 0.375, 0.875, 0.1163], ["Si", 0.625, 0.125, 0.1163], ["Si", 0.875, 0.375, 0.1163], ["Si", 0.625, 0.625, 0.1163], ["Si", 0.875, 0.875, 0.1163], ["Si", 0.0052, 0.9975, 0.0776], ["Si", 0.2474, 0.249, 0.0758], ["Si", 0.0013, 0.5007, 0.076], ["Si", 0.2509, 0.7476, 0.0764], ["Si", 0.4941, 0.0055, 0.0769], ["Si", 0.7503, 0.2484, 0.0789], ["Si", 0.5024, 0.499, 0.0773], ["Si", 0.7455, 0.7525, 0.0772], ["Si", 0.1268, 0.3755, 0.0353], ["Si", 0.367, 0.1223, 0.0347], ["Si", 0.1238, 0.8696, 0.0365], ["Si", 0.3822, 0.6259, 0.0373], ["Si", 0.6216, 0.3645, 0.0396], ["Si", 0.8837, 0.1309, 0.0417], ["Si", 0.6229, 0.8856, 0.0389], ["Si", 0.8669, 0.6239, 0.0384], ["Si", 0.979, 0.267, 0.9981], ["Si", 0.2618, 0.9752, 0.9948], ["Si", 0.964, 0.7706, 0.0001], ["Si", 0.279, 0.4783, 0.9989], ["Si", 0.4824, 0.2607, 0.9972], ["Si", 0.7712, 0.999, 0.004], ["Si", 0.489, 0.7762, 0.9992], ["Si", 0.7612, 0.4738, 0.0023], ["O", 0.1383, 0.674, 0.6882], ["Sr", 0.9958, 0.6175, 0.7587], ["Sr", 0.1519, 0.8871, 0.7322], ["O", 0.8806, 0.6897, 0.4917], ["Hf", 0.1847, 0.5659, 0.8593], ["O", 0.4, 0.6957, 0.6017], ["O", 0.1687, 0.1257, 0.625], ["Sr", 0.4587, 0.7052, 0.8499], ["O", 0.0742, 0.8618, 0.4891], ["O", 0.2807, 0.024, 0.5253], ["O", 0.7764, 0.432, 0.5962], ["O", 0.3718, 0.8801, 0.6925], ["O", 0.5281, 0.7268, 0.5059], ["Sr", 0.1393, 0.2682, 0.9019], ["Sr", 0.0212, 0.7561, 0.6334], ["Sr", 0.9405, 0.0907, 0.6527], ["Sr", 0.0432, 0.2926, 0.5955], ["O", 0.3466, 0.4932, 0.8716], ["Sr", 0.4903, 0.5256, 0.9323], ["Sr", 0.7619, 0.6928, 0.9242], ["O", 0.94, 0.8311, 0.7682], ["Sr", 0.9487, 0.9877, 0.9277], ["O", 0.2782, 0.7876, 0.4281], ["O", 0.249, 0.5316, 0.9572], ["O", 0.6914, 0.5273, 0.5151], ["O", 0.6166, 0.1467, 0.5287], ["O", 0.0519, 0.4546, 0.8758], ["Sr", 0.3064, 0.4794, 0.7595], ["O", 0.9586, 0.9172, 0.4146], ["O", 0.979, 0.3625, 0.5279], ["Hf", 0.4628, 0.8253, 0.7437], ["Hf", 0.0843, 0.4939, 0.6744], ["Sr", 0.4595, 0.353, 0.6444], ["O", 0.7013, 0.5014, 0.9608], ["Sr", 0.4568, 0.4979, 0.5046], ["O", 0.7424, 0.7345, 0.5721], ["O", 0.6302, 0.1296, 0.3989], ["O", 0.2636, 0.4447, 0.6571], ["O", 0.9828, 0.4762, 0.431], ["Sr", 0.7006, 0.9875, 0.5713], ["Sr", 0.2427, 0.9685, 0.8796], ["Sr", 0.9451, 0.2841, 0.7353], ["O", 0.1773, 0.5803, 0.8046], ["O", 0.878, 0.8865, 0.669], ["O", 0.5311, 0.2177, 0.9561], ["Sr", 0.3337, 0.7993, 0.5425], ["Sr", 0.0694, 0.9994, 0.5486], ["Hf", 0.7101, 0.7193, 0.5176], ["Sr", 0.1221, 0.145, 0.8055], ["O", 0.0011, 0.2116, 0.9558], ["O", 0.8648, 0.8836, 0.9927], ["O", 0.8114, 0.5789, 0.7952], ["Sr", 0.7716, 0.2889, 0.5467], ["O", 0.6249, 0.8613, 0.7169], ["O", 0.753, 0.7911, 0.4305], ["O", 0.5069, 0.3934, 0.7835], ["Sr", 0.8514, 0.4228, 0.8411], ["Sr", 0.6771, 0.082, 0.4699], ["O", 0.9122, 0.0657, 0.4811], ["O", 0.2027, 0.9901, 0.9523], ["Sr", 0.7511, 0.7158, 0.6825], ["O", 0.045, 0.0866, 0.8717], ["O", 0.4234, 0.6509, 0.7367], ["O", 0.593, 0.5309, 0.6639], ["O", 0.5497, 0.7389, 0.9583], ["Sr", 0.4769, 0.0163, 0.8176], ["O", 0.3141, 0.1678, 0.8458], ["Sr", 0.6195, 0.5661, 0.762], ["Sr", 0.2446, 0.0006, 0.4589], ["Sr", 0.7699, 0.5118, 0.4503], ["Sr", 0.8178, 0.98, 0.7356], ["O", 0.1115, 0.1052, 0.3996], ["O", 0.8832, 0.1219, 0.5866], ["O", 0.8708, 0.3728, 0.9912], ["O", 0.7609, 0.1855, 0.7], ["O", 0.9919, 0.7359, 0.9559], ["O", 0.1287, 0.6287, 0.3992], ["Sr", 0.0051, 0.2676, 0.4653], ["Sr", 0.593, 0.2261, 0.7458], ["O", 0.6364, 0.6303, 0.3936], ["Sr", 0.7844, 0.3929, 0.6605], ["O", 0.702, 0.2682, 0.8713], ["O", 0.3374, 0.9208, 0.7741], ["O", 0.902, 0.548, 0.6958], ["O", 0.5063, 0.0407, 0.6075], ["Sr", 0.7758, 0.7875, 0.8179], ["O", 0.7459, 0.8975, 0.5039], ["O", 0.4433, 0.207, 0.6953], ["O", 0.2657, 0.6021, 0.5183], ["O", 0.1484, 0.8413, 0.5878], ["O", 0.9339, 0.2561, 0.8034], ["O", 0.7823, 0.2833, 0.4311], ["O", 0.7474, 0.059, 0.9624], ["O", 0.4506, 0.9087, 0.875], ["Sr", 0.4221, 0.1683, 0.5559], ["O", 0.3881, 0.3772, 0.9879], ["O", 0.2068, 0.7344, 0.8804], ["O", 0.4769, 0.9837, 0.4311], ["O", 0.375, 0.8718, 0.9857], ["O", 0.7773, 0.8966, 0.8886], ["O", 0.5631, 0.7732, 0.793], ["Sr", 0.5562, 0.0308, 0.6729], ["Sr", 0.8149, 0.1082, 0.8398], ["Sr", 0.1106, 0.6449, 0.474], ["Sr", 0.912, 0.5527, 0.5585], ["Sr", 0.207, 0.7383, 0.9474], ["Sr", 0.2144, 0.219, 0.6875], ["O", 0.4361, 0.3987, 0.5729], ["Sr", 0.5826, 0.9601, 0.924], ["Sr", 0.304, 0.9474, 0.6244], ["O", 0.6218, 0.6017, 0.8819], ["Sr", 0.5936, 0.5703, 0.593], ["Sr", 0.2578, 0.5366, 0.5846], ["O", 0.1244, 0.4168, 0.7276], ["O", 0.2372, 0.2497, 0.4377], ["O", 0.0714, 0.0975, 0.7305], ["Hf", 0.9058, 0.8846, 0.4694], ["Sr", 0.7382, 0.2719, 0.9375], ["O", 0.0036, 0.3191, 0.6637], ["Sr", 0.3691, 0.6569, 0.6692], ["Sr", 0.4858, 0.3309, 0.8481], ["O", 0.0496, 0.5365, 0.6159], ["O", 0.673, 0.0651, 0.7884], ["Sr", 0.4986, 0.7637, 0.4404], ["O", 0.5015, 0.5006, 0.4344]]}, "definitions": "The barrier for holes is the channel's valence edge less the insulator's, and that for electrons is the insulator's conduction edge less the channel's. By our own rule, the glass's valence edge passes over one filled level for every 20 anions, which in oxides usually puts it 0.2 to 0.7 eV under the highest, and with nitrogen can put it further. Its conduction edge passes over up to as many empty levels that are spread over fewer than ten atoms.", "run_times": ["r²SCAN and HSE06 on the channel's crystal in our DFT code (8 atoms): 26 s on 16 vCPUs (Intel Xeon).", "melt, quench and vibrations of the glass with PET-MAD, 6 runs (101 atoms): 1,676 to 2,300 s each on 4 vCPUs (AMD EPYC).", "r²SCAN relaxation of the glass in our DFT code, 6 runs (101 atoms): 177 to 841 s each on 16 vCPUs (AMD EPYC, Intel Xeon).", "levels of the glass in our DFT code, once with HSE06 and twice with dielectric-dependent PBE0, 6 runs (101 atoms): 343 to 784 s each on 16 vCPUs (AMD EPYC).", "melt and quench of the insulator on the channel with PET-MAD, 10 runs (213 atoms): 531 to 1,423 s each on 16 vCPUs (AMD EPYC, Intel Xeon).", "r²SCAN relaxation of the stack in our DFT code, 10 runs (213 atoms): 207 to 408 s each on 16 vCPUs (AMD EPYC, Intel Xeon)."]}